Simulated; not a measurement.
{"material": "amorphous SiO₂/largely crystalline HfO₂ with an oxide layer of U", "family": "dipole layers between amorphous silica and largely crystalline hafnia", "design": {"dopant": "U", "codopant": null, "share": 50}, "added_cations_1e14_per_cm2": {"U": 7.26}, "method": "Learned potentials made this structure. NEP89 quenched the two films, and PET-MAD relaxed them, and then, with every mass set to 25 u, melted the middle of the stack at 5000 K, held it at 3200 K for 4.5 ps, cooled it to 1400 K in 9 ps and then to 100 K, and relaxed it. r²SCAN at 500 eV (PAW, Γ point, dipole correction) then relaxed it for up to 12 steps, towards 0.12 eV/Å. Atoms tagged 0 stayed where the potentials put them, and those tagged 2 moved as one body. The undoped stacks' and crystalline oxides' values were calculated beforehand in the DFT code, with the same PAW files. A threshold shift is the vacuum step of a blank, which is the same stack with a layer of HfO₂, less this stack's.", "check_against_measurements": "This method missed its check: for six elements, differences between mean shifts were 0.32 V off, where 0.25 was allowed and predicting no change gives 0.44. That supports a large change's direction, and not its size. The other quantities are unchecked. No measured shift was compared for U.", "limits": "There is no silicon channel, gate metal or fixed charge, and the layer was put at the interface by hand. The potentials have no explicit long-range electrostatics. PET-MAD's energies favour large dipoles more than r²SCAN's do, so it probably exaggerates differences between layers. The slab's free faces can set its gap. The melt's height is fixed by an assumed volume for each oxide, which the added thickness mostly repeats.", "note": "This is one small glass. Its step scatters from glass to glass by 0.6 to 1.2 V, depending on the layer, so only the mean of many is a prediction. A state's shares are as the DFT code divides it among the atoms, and another division would give other shares.", "zero_of_the_shifts": "The blank only adds HfO₂ to HfO₂, which should shift nothing, yet its vacuum step lies 0.26 ± 0.05 V from that of the stack with no layer, for an unknown cause. So the zero of these shifts is unsure by about that much, and those from the blank were mostly more negative than the measured ones.", "threshold_shift_of_all_cells_V": {"mean": -0.264, "standard_error": 0.067, "cells": 119, "mean_from_the_stack_with_no_layer": -0.005}, "r2SCAN": {"vacuum_step_hafnia_less_silica_eV": -1.175, "slab_gap_eV": 1.553, "highest_filled_state_shares": {"Si": 0.0, "O": 0.91, "Hf": 0.04, "U": 0.05}, "lowest_empty_state_shares": {"Si": 0.0, "O": 0.1, "Hf": 0.01, "U": 0.9}, "threshold_shift_V": -0.365, "largest_force_left_eV_per_angstrom": 0.319, "dopants": {"U": {"effective_coordination_number": 4.56, "oxygen_bond_angstrom": 2.007, "share_of_its_oxygens_on_Si": 0.26, "share_of_its_oxygens_on_Hf": 0.6}}, "Si_O_Si_bridges": 42, "oxygens_on_one_Si": 13, "O_O_bonds": 0}, "structure_from_the_learned_potentials": {"cell_angstrom": [10.5, 10.5, 31.0], "elements": "Si O Si O O O O Si Si Si O Si Si O O O O O Si O O O Si Si O O Si O O Si Si O Si O O O O O Si O O Si O O O O O Si Si O O O O Si Si O O O O O O Si Si O O O O Si O Si O O O Hf Hf O Hf Hf O Hf Hf O O O O O O O O O Hf Hf Hf O O O O O O O Hf Hf Hf Hf O O O O Hf O O O Hf O O Hf O O O O O Hf O O O O O Hf O O O O Hf O Hf Hf Hf Hf O O O O O Hf O O O O O O O O O U O U U O O O O O U O O U O U U O O O O O O U", "tags": "11111001000011011001110101010110000100111000010100101100000111001011101122211121121121111122211112121112121211111212221211212212111211111211122111111111111111111111111111111111", "positions_angstrom": [[6.439, 6.831, 9.869], [8.849, 3.444, 17.95], [3.919, 3.8, 11.174], [4.969, 9.047, 14.692], [7.313, 0.289, 10.049], [4.228, 0.771, 6.18], [3.615, 0.023, 8.534], [0.692, 6.896, 10.102], [8.544, 1.323, 6.295], [1.654, 8.799, 6.8], [7.317, 7.693, 6.277], [6.32, 3.353, 6.332], [4.803, 1.109, 11.634], [9.101, 4.143, 10.79], [10.498, 6.438, 8.721], [6.819, 5.683, 10.941], [0.482, 1.862, 16.052], [3.289, 8.769, 6.631], [4.272, 9.977, 7.149], [6.749, 8.281, 10.582], [0.69, 1.568, 12.482], [10.083, 7.93, 10.645], [1.027, 1.058, 6.011], [7.526, 4.242, 11.259], [3.034, 5.487, 8.196], [4.422, 3.602, 9.634], [7.544, 6.204, 6.919], [6.418, 5.153, 15.158], [8.376, 9.32, 8.16], [5.682, 2.617, 9.364], [5.87, 5.693, 16.531], [3.107, 3.1, 7.306], [0.102, 6.146, 7.141], [7.594, 2.522, 5.747], [7.888, 10.376, 5.88], [8.733, 7.255, 16.274], [9.104, 5.886, 6.612], [1.35, 9.315, 8.341], [1.758, 0.527, 11.812], [9.833, 0.004, 10.015], [0.82, 5.727, 11.201], [2.081, 4.222, 7.841], [1.308, 1.248, 7.616], [0.946, 4.78, 6.834], [2.177, 1.953, 5.233], [2.47, 3.307, 11.68], [8.712, 1.345, 7.94], [7.072, 9.725, 11.248], [7.343, 9.203, 6.88], [6.665, 4.953, 6.339], [7.272, 7.572, 13.838], [1.139, 9.95, 5.753], [5.941, 0.001, 12.155], [3.468, 6.234, 9.624], [8.544, 0.18, 9.064], [5.803, 9.532, 7.272], [6.145, 2.661, 7.81], [0.892, 7.412, 6.491], [7.179, 6.339, 8.498], [10.058, 6.958, 13.579], [1.29, 3.735, 9.232], [9.96, 9.407, 11.226], [2.012, 0.276, 8.728], [4.918, 3.121, 5.495], [3.699, 5.415, 11.062], [10.025, 1.533, 5.651], [1.779, 0.874, 10.194], [5.097, 8.18, 17.808], [6.92, 3.139, 10.236], [3.613, 2.255, 6.006], [4.883, 6.972, 9.419], [8.525, 9.586, 12.048], [1.99, 9.634, 23.918], [8.996, 7.962, 25.049], [0.257, 5.526, 23.44], [0.359, 6.148, 21.45], [8.932, 2.648, 22.854], [0.258, 2.751, 17.741], [9.005, 4.536, 23.946], [2.324, 0.532, 18.042], [5.647, 7.703, 21.072], [7.246, 6.717, 25.176], [2.293, 1.984, 20.825], [0.254, 1.07, 22.559], [5.494, 1.57, 24.623], [5.199, 3.042, 18.148], [7.179, 6.327, 21.606], [5.868, 9.756, 20.794], [6.94, 5.255, 17.702], [5.289, 2.108, 20.852], [3.737, 0.234, 24.456], [7.238, 0.234, 24.467], [5.493, 7.97, 25.042], [1.857, 7.294, 19.112], [3.746, 3.657, 22.372], [9.559, 9.636, 15.134], [0.237, 3.584, 22.443], [3.748, 9.156, 25.759], [3.743, 8.762, 21.574], [8.996, 1.566, 24.639], [3.803, 3.063, 19.574], [4.077, 0.192, 20.829], [7.536, 10.016, 19.404], [3.756, 5.529, 23.439], [5.722, 4.502, 20.068], [1.995, 1.57, 24.621], [7.23, 3.726, 22.284], [1.985, 7.063, 23.242], [10.054, 8.672, 16.942], [3.815, 1.039, 22.655], [9.06, 10.326, 20.576], [0.509, 8.755, 21.296], [2.0, 2.66, 22.791], [5.507, 4.543, 23.936], [8.683, 2.542, 20.585], [0.235, 0.232, 24.466], [5.487, 7.062, 23.236], [3.746, 6.715, 25.179], [1.871, 0.027, 14.257], [0.242, 9.152, 25.767], [7.04, 1.377, 18.714], [0.444, 0.252, 20.693], [7.236, 9.155, 25.767], [0.588, 4.774, 17.92], [2.006, 4.54, 23.937], [0.247, 6.711, 25.186], [7.258, 1.296, 22.742], [7.261, 5.526, 23.438], [2.313, 2.592, 18.091], [8.631, 5.218, 19.763], [9.286, 4.691, 15.63], [5.495, 9.635, 23.907], [5.622, 1.309, 17.216], [7.458, 8.047, 19.982], [10.387, 0.886, 14.468], [8.967, 6.913, 20.724], [5.532, 2.638, 22.875], [1.992, 7.966, 25.047], [4.815, 2.718, 12.085], [7.376, 3.91, 12.801], [4.12, 0.95, 18.943], [8.999, 7.059, 23.241], [8.99, 9.63, 23.921], [7.658, 3.54, 14.736], [0.923, 6.944, 16.531], [5.791, 9.62, 17.957], [5.091, 1.253, 10.041], [6.97, 10.458, 15.825], [3.612, 8.112, 17.106], [2.263, 9.997, 19.843], [8.804, 1.939, 14.231], [0.878, 9.642, 11.973], [6.016, 7.37, 16.675], [3.039, 9.274, 15.247], [0.18, 4.13, 13.119], [9.029, 5.548, 17.587], [7.147, 3.356, 19.802], [8.706, 9.666, 17.846], [4.896, 7.408, 19.216], [4.275, 5.451, 16.806], [0.371, 1.048, 18.807], [1.383, 9.649, 16.84], [2.434, 5.997, 17.642], [3.374, 0.464, 12.102], [3.044, 4.932, 19.154], [0.527, 3.673, 11.25], [3.739, 0.45, 16.438], [2.081, 7.532, 21.146], [7.215, 8.872, 15.019], [3.662, 6.247, 21.476], [2.285, 7.653, 14.409], [9.693, 7.223, 18.707], [1.88, 4.867, 15.326], [6.407, 2.429, 15.786], [2.264, 7.308, 9.894], [0.663, 5.892, 14.444]]}, "structure_after_r2SCAN": {"cell_angstrom": [10.5, 10.5, 31.0], "elements": "Si O Si O O O O Si Si Si O Si Si O O O O O Si O O O Si Si O O Si O O Si Si O Si O O O O O Si O O Si O O O O O Si Si O O O O Si Si O O O O O O Si Si O O O O Si O Si O O O Hf Hf O Hf Hf O Hf Hf O O O O O O O O O Hf Hf Hf O O O O O O O Hf Hf Hf Hf O O O O Hf O O O Hf O O Hf O O O O O Hf O O O O O Hf O O O O Hf O Hf Hf Hf Hf O O O O O Hf O O O O O O O O O U O U U O O O O O U O O U O U U O O O O O O U", "tags": "11111001000011011001110101010110000100111000010100101100000111001011101122211121121121111122211112121112121211111212221211212212111211111211122111111111111111111111111111111111", "positions_angstrom": [[6.417, 6.883, 9.83], [8.614, 3.904, 17.263], [3.87, 3.771, 11.156], [4.796, 9.337, 14.346], [7.329, 0.347, 10.044], [4.228, 0.771, 6.18], [3.615, 0.023, 8.534], [0.684, 6.922, 10.094], [8.544, 1.323, 6.295], [1.654, 8.799, 6.8], [7.317, 7.693, 6.277], [6.32, 3.353, 6.332], [4.82, 1.108, 11.589], [9.079, 4.28, 10.705], [10.498, 6.438, 8.721], [6.787, 5.775, 10.937], [0.773, 2.052, 15.862], [3.289, 8.769, 6.631], [4.272, 9.977, 7.149], [6.73, 8.347, 10.49], [0.393, 1.656, 12.185], [10.065, 7.951, 10.61], [1.027, 1.058, 6.011], [7.509, 4.343, 11.178], [3.034, 5.487, 8.196], [4.353, 3.556, 9.614], [7.544, 6.204, 6.919], [6.477, 5.556, 15.07], [8.376, 9.32, 8.16], [5.663, 2.639, 9.347], [5.755, 6.155, 16.338], [3.107, 3.1, 7.306], [0.102, 6.146, 7.141], [7.594, 2.522, 5.747], [7.888, 10.376, 5.88], [8.458, 7.794, 15.954], [9.104, 5.886, 6.612], [1.35, 9.315, 8.341], [1.737, 0.578, 11.902], [9.84, 0.003, 9.979], [0.819, 5.782, 11.252], [2.081, 4.222, 7.841], [1.308, 1.248, 7.616], [0.946, 4.78, 6.834], [2.177, 1.953, 5.233], [2.423, 3.277, 11.687], [8.712, 1.345, 7.94], [7.078, 9.751, 11.198], [7.343, 9.203, 6.88], [6.665, 4.953, 6.339], [6.989, 7.814, 13.443], [1.139, 9.95, 5.753], [6.002, 0.041, 12.156], [3.459, 6.239, 9.615], [8.544, 0.18, 9.064], [5.803, 9.532, 7.272], [6.145, 2.661, 7.81], [0.892, 7.412, 6.491], [7.179, 6.339, 8.498], [9.852, 7.245, 13.297], [1.295, 3.777, 9.237], [9.961, 9.428, 11.194], [2.012, 0.276, 8.728], [4.918, 3.121, 5.495], [3.688, 5.39, 11.037], [10.025, 1.533, 5.651], [1.78, 0.867, 10.206], [4.976, 8.65, 17.507], [6.885, 3.229, 10.197], [3.613, 2.255, 6.006], [4.861, 6.992, 9.4], [8.517, 9.619, 12.014], [1.781, 10.039, 23.49], [8.787, 8.367, 24.62], [0.048, 5.931, 23.012], [0.195, 6.597, 21.023], [8.721, 3.045, 22.408], [0.083, 3.22, 17.28], [8.797, 4.941, 23.517], [2.104, 1.078, 17.524], [5.536, 8.242, 20.742], [7.038, 7.122, 24.748], [2.074, 2.372, 20.422], [0.118, 1.524, 22.169], [5.285, 1.975, 24.194], [5.073, 3.506, 17.799], [6.977, 6.689, 21.149], [5.689, 10.276, 20.413], [6.721, 5.783, 17.601], [5.093, 2.519, 20.423], [3.528, 0.64, 24.027], [7.029, 0.639, 24.038], [5.285, 8.376, 24.613], [1.691, 7.742, 18.634], [3.527, 4.081, 21.911], [9.437, 10.012, 14.829], [0.028, 4.02, 22.004], [3.54, 9.562, 25.33], [3.547, 9.227, 21.122], [8.788, 1.971, 24.21], [3.605, 3.558, 19.198], [3.877, 0.656, 20.36], [7.479, 10.583, 19.153], [3.548, 5.934, 23.01], [5.347, 4.927, 19.785], [1.787, 1.975, 24.192], [7.008, 4.129, 21.869], [1.776, 7.468, 22.813], [9.897, 9.096, 16.608], [3.616, 1.451, 22.223], [8.922, 11.069, 20.337], [0.33, 9.221, 20.814], [1.781, 3.076, 22.4], [5.298, 4.948, 23.507], [8.452, 3.127, 20.129], [0.027, 0.637, 24.037], [5.278, 7.468, 22.808], [3.537, 7.12, 24.751], [1.823, 0.522, 13.701], [0.033, 9.557, 25.338], [6.911, 1.873, 18.337], [0.353, 0.78, 20.27], [7.027, 9.56, 25.339], [0.381, 5.21, 17.652], [1.797, 4.945, 23.509], [0.038, 7.116, 24.757], [7.043, 1.71, 22.318], [7.053, 5.932, 23.01], [2.134, 3.157, 17.735], [8.505, 5.623, 19.348], [9.353, 5.264, 15.246], [5.287, 10.04, 23.478], [5.471, 1.682, 16.9], [7.435, 8.664, 19.858], [10.385, 1.197, 14.284], [8.796, 7.307, 20.399], [5.311, 3.041, 22.458], [1.784, 8.371, 24.619], [4.794, 2.714, 12.06], [7.366, 3.994, 12.718], [3.888, 1.471, 18.472], [8.79, 7.464, 22.812], [8.781, 10.035, 23.493], [7.569, 3.865, 14.65], [0.634, 7.306, 16.145], [5.631, 10.1, 17.691], [5.142, 1.252, 10.01], [6.855, 10.647, 15.534], [3.483, 8.54, 16.823], [2.074, 10.457, 19.308], [8.93, 2.418, 14.486], [0.853, 9.666, 11.939], [5.876, 7.835, 16.372], [2.955, 9.633, 14.92], [0.148, 4.18, 13.046], [8.869, 6.019, 17.237], [6.862, 3.888, 19.405], [8.746, 10.169, 17.689], [4.87, 7.859, 18.911], [4.151, 5.912, 16.48], [0.183, 1.614, 18.429], [1.273, 10.023, 16.354], [2.238, 6.413, 17.214], [3.425, 0.408, 11.959], [2.842, 5.441, 18.759], [0.478, 3.684, 11.188], [3.617, 0.802, 16.004], [1.886, 7.983, 20.72], [7.063, 9.143, 14.584], [3.39, 6.694, 21.052], [2.181, 8.038, 14.136], [9.509, 7.654, 18.343], [1.794, 5.276, 15.078], [6.187, 2.717, 15.41], [2.258, 7.31, 9.895], [0.543, 6.198, 14.068]]}, "run_times": ["melt and quench of 2 cells with the learned potential PET-MAD, 64 runs (176 atoms): 2,322 to 5,152 s each on 4 vCPUs (AMD EPYC, Intel Xeon).", "r²SCAN relaxation, 127 runs (176 atoms): 468 to 9,899 s each on 16 vCPUs (AMD EPYC, Intel Xeon).", "HSE06 single point, 4 runs (176 atoms): 691 to 1,403 s each on 16 vCPUs (AMD EPYC, Intel Xeon)."]}